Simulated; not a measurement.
{"property": "binding energies and charge levels of a defect pair", "host": "fluorite CaF₂", "formula": "CaF2", "space_group": "Fm-3m", "defect": "Y on a site of Ca next to Y on a site of Ca", "symbol": "Y_Ca–Y_Ca", "method": "The defects' values and the gaps are calculated by DFT, and not measured. The main ones are the hybrid HSE06's, with PBE0's and r²SCAN's beside them where those were obtained. The program is the DFT code, a plane-wave PAW code, at 420 eV, with one mean-value k-point in each supercell. In every functional the cell is held at r²SCAN's lattice, and the host's sites and the distances between them are r²SCAN's. At each charge r²SCAN relaxed many starts in the small cell (sites, bonds made or broken, spins and random moves), and the best of those in the main cell. HSE06 then relaxed the best few at the charges that might be stable, with further starts where a carrier might settle on one atom. PBE0, whose gap is wider, relaxed HSE06's lowest states again. Charged cells have Kumagai and Oba's correction (Phys. Rev. B 89, 195205), by our own code, with the static permittivity. Band edges are the perfect crystal's in the same functional, a hybrid's from a coarse mesh plus r²SCAN's change to a fine one, and they aren't shifted to the measured gap. As a check of the size, r²SCAN's lowest structures were relaxed again in the large cell. There is no spin–orbit coupling, dispersion term or vibrational energy. Each run's spin is collinear and fixed. Open shells with no net spin were tried only on dangling bonds in a covalent crystal, or where some moments had turned over by themselves. Holes on separate anions were mostly tried only with parallel spins, so their net spin is undecided.", "known_error": "Against 60 measured levels of pairs, most of them in Si and none a deep one in an oxide, this method's HSE06 missed by 0.09 eV on average and by at most 0.42, so close levels or spins may be in the wrong order, and 14 of the 60 came out metastable or at or beyond a band's edge. Against 18 measured binding energies HSE06 missed by 0.21 eV on average and by at most 0.74, nearly always binding too strongly. Other functionals' values weren't checked against measurements. Levels in wide-gap oxides and nitrides are probably less sure, since they move with the share of exact exchange. The large cell moved about 95% of r²SCAN's levels and bindings by 0.09 eV or less, though it tends to move a layered host's further. Searching 61 defects again, with three times the random moves, found a lower state in HSE06 for 5 of them, by 0.2 to 0.5 eV, and at 7 of 183 stable charges.", "definitions": "The two parts are nearest neighbours of their kinds of site, and an interstitial lies beside its partner or on an atom beside it. A binding energy is the separate parts' energy less the pair's, so it's positive where they attract. At a fixed charge the parts share it in the cheapest way that their counted states allow, which may leave a hole (h⁺) or an electron (e⁻) to the crystal. At a given Fermi level each has its own stable charge, and electrons come and go at that level. A neutral defect is the lowest of its neutral state and its charged ones with their carriers given to the crystal, at the band's edge or self-trapped. Each charge has the lowest sites, shape and spin that were found for it, so a level may join states on unlike sites. Levels are thermodynamic. Stable charges, structures and unlabelled values are HSE06's. A level at or just beyond an edge is of a localised state, and may lie inside the real gap, above all where HSE06's is too narrow. Another functional's values are for the same charges, from its own valence band, and may lie outside its own gap. They're left out where no such state was obtained in it, or its lowest isn't counted. A state isn't counted if a carrier has over 30% of its weight spread on the far half of the atoms, so shallow, hydrogen-like levels are missing, and such a donor or acceptor shows as charged across the gap. Nor is one in which the host breaks down at an extreme charge, by joining its anions with more holes than the parts bring or by further atoms leaving their sites, though most that have a milder charge's shape do count, as do most pairs with v_O at +2. Such states weren't searched in full. A state's energy is its cell's less the perfect cell's, with its electrons exchanged at the valence band's top and no reservoir for its atoms. Its nearest atoms are in Å from its middle. An atom's moment is the spin in its share of the cell, which can be a neighbour's dangling bond's. A small v is a vacancy.", "notes_with_values_in_HSE06_unless_they_name_another_method": ["Some of these results are doubtful; see the notes after them."], "band_gap_eV": {"HSE06": 9.45, "PBE0": 10.22, "r2SCAN": 8.03}, "binding_energies": {"at_fixed_charge": [{"reaction": "Y_Ca(+1) + Y_Ca(+1) → Y_Ca–Y_Ca(+2)", "binding_eV": {"HSE06": -0.5, "PBE0": -0.51, "r2SCAN": -0.51, "r2SCAN_in_the_large_cell": -0.51}}, {"reaction": "Y_Ca(-1) + Y_Ca(+1) → Y_Ca–Y_Ca(0)", "binding_eV": {"HSE06": 0.95, "PBE0": 0.96, "r2SCAN": 0.98, "r2SCAN_in_the_large_cell": 0.96}}, {"reaction": "Y_Ca(-1) + Y_Ca(0) → Y_Ca–Y_Ca(-1)", "binding_eV": {"HSE06": 1.13, "PBE0": 1.12, "r2SCAN": 1.13, "r2SCAN_in_the_large_cell": 1.12}}, {"reaction": "Y_Ca(-1) + Y_Ca(-1) → Y_Ca–Y_Ca(-2)", "binding_eV": {"HSE06": 0.45, "PBE0": 0.44, "r2SCAN": 0.52, "r2SCAN_in_the_large_cell": 0.47}}], "by_fermi_level_in_HSE06": [{"fermi_level": "the host's own trapped hole's", "reaction": "Y_Ca(+1) + Y_Ca(+1) → Y_Ca–Y_Ca(+2)", "binding_eV": {"HSE06": -0.5}}, {"fermi_level": "mid-gap", "reaction": "Y_Ca(+1) + Y_Ca(+1) → Y_Ca–Y_Ca(+2)", "binding_eV": {"HSE06": -0.5}}, {"fermi_level": "the conduction band's bottom", "reaction": "Y_Ca(-1) + Y_Ca(-1) → Y_Ca–Y_Ca(-2)", "binding_eV": {"HSE06": 0.45}}], "between_neutral_defects_in_HSE06": {"binding_eV": {"HSE06": 1.1}, "with_their_carriers_in_the_crystal": []}}, "stable_charges_in_HSE06": [2, 0, -1, -2], "charge_transition_levels": [{"transition": "(+2/0)", "above_valence_band_eV": {"HSE06": 8.08, "PBE0": 8.47, "r2SCAN": 6.9, "r2SCAN_in_the_large_cell": 6.91}, "below_conduction_band_in_HSE06_eV": 1.38}, {"transition": "(0/-1)", "above_valence_band_eV": {"HSE06": 8.7, "PBE0": 9.12, "r2SCAN": 7.49, "r2SCAN_in_the_large_cell": 7.5}, "below_conduction_band_in_HSE06_eV": 0.75}, {"transition": "(-1/-2)", "above_valence_band_eV": {"HSE06": 9.41, "PBE0": 9.8, "r2SCAN": 8.25, "r2SCAN_in_the_large_cell": 8.29}, "below_conduction_band_in_HSE06_eV": 0.05}], "levels_of_metastable_charges_between": [{"transition": "(+2/+1)", "above_valence_band_eV": {"HSE06": 8.22, "r2SCAN": 6.96}, "below_conduction_band_in_HSE06_eV": 1.23}, {"transition": "(+1/0)", "above_valence_band_eV": {"HSE06": 7.93, "r2SCAN": 6.84}, "below_conduction_band_in_HSE06_eV": 1.52}], "parts_alone": {"Y_Ca": {"stable_charges_in_HSE06": [1, -1], "charge_transition_levels": [{"transition": "(+1/-1)", "above_valence_band_eV": {"HSE06": 8.8, "PBE0": 9.2, "r2SCAN": 7.65, "r2SCAN_in_the_large_cell": 7.65}, "below_conduction_band_in_HSE06_eV": 0.65}], "levels_of_metastable_charges_between": [{"transition": "(+1/0)", "above_valence_band_eV": {"HSE06": 8.88, "PBE0": 9.28, "r2SCAN": 7.65, "r2SCAN_in_the_large_cell": 7.66}, "below_conduction_band_in_HSE06_eV": 0.57}, {"transition": "(0/-1)", "above_valence_band_eV": {"HSE06": 8.73, "PBE0": 9.12, "r2SCAN": 7.64, "r2SCAN_in_the_large_cell": 7.64}, "below_conduction_band_in_HSE06_eV": 0.72}]}}, "states": [{"method": "HSE06", "charge": 2, "stable_for_fermi_levels_eV": [0.0, 8.08], "net_spin_μB": 0, "structure": "One Y lies on an 8-fold site of Ca, with 8 F at 2.25 to 2.33 Å. One Y lies on an 8-fold site of Ca, with 8 F at 2.25 to 2.33 Å. Those two atoms are 3.90 Å apart.", "energy_eV": {"HSE06": -4079.833}, "of_which_Kumagai_Oba_correction_eV": 1.152, "nearest_atoms": ["Y 1.38 -1.38 0.00", "Y -1.38 1.38 0.00", "F 2.67 -2.67 -1.31", "F -2.67 2.67 1.31", "F -2.67 2.67 -1.31", "F 2.67 -2.67 1.31", "F 0.05 -2.64 1.31", "F -0.05 2.64 -1.31", "F -2.64 0.04 1.31", "F 2.64 -0.04 -1.31", "F -2.64 0.04 -1.32", "F 0.05 -2.64 -1.32", "F 2.64 -0.04 1.32", "F -0.05 2.64 1.32", "F 0.00 0.00 -1.27", "F 0.00 0.00 1.27"]}, {"method": "HSE06", "charge": 1, "stable_for_fermi_levels_eV": null, "net_spin_μB": 1, "structure": "One Y lies on an 8-fold site of Ca, with 8 F at 2.28 to 2.34 Å. One Y lies on an 8-fold site of Ca, with 8 F at 2.28 to 2.34 Å. Those two atoms are 3.66 Å apart. Its largest moments, in μB, are 0.20 on Y, 0.20 on Y, 0.10 on F and 0.10 on F.", "energy_eV": {"HSE06": -4071.613}, "of_which_Kumagai_Oba_correction_eV": 0.356}, {"method": "HSE06", "charge": 0, "stable_for_fermi_levels_eV": [8.08, 8.7], "net_spin_μB": 0, "structure": "One F lies between the sites, with 2 Y at 2.34 Å, 7 F at 2.38 to 2.72 Å and 3 Ca at 2.54 to 2.89 Å. One Y lies on an 8-fold site of Ca, with 8 F at 2.29 to 2.55 Å. One Y lies on an 8-fold site of Ca, with 8 F at 2.29 to 2.55 Å. A 4-fold site of F is empty, 2.05 Å from the F, 2.15 Å from the Y and 2.15 Å from the Y.", "energy_eV": {"HSE06": -4063.68}, "of_which_Kumagai_Oba_correction_eV": 0, "nearest_atoms": ["F 0.29 -0.84 -0.84", "Y 0.33 1.49 -0.96", "Y 0.33 -0.96 1.49", "F -0.99 -2.50 0.42", "F -0.99 0.42 -2.50", "Ca -2.24 -1.03 -1.03", "Ca -2.28 1.64 1.64", "F 1.80 0.41 -2.41", "F 1.80 -2.41 0.41", "F -0.91 3.08 0.25", "F -0.91 0.25 3.08", "F 1.92 0.39 0.39", "F 1.72 2.96 0.26", "F 1.72 0.26 2.96", "F -0.89 2.98 -2.35", "F -0.89 -2.35 2.98", "F 1.77 3.04 -2.39", "F 1.77 -2.39 3.04", "F -0.99 -2.45 -2.45", "F 1.82 -2.44 -2.44", "F -3.70 0.31 0.31", "Ca 3.11 -1.06 -1.06", "Ca 0.41 -3.72 -1.06", "Ca 0.41 -1.06 -3.72"], "next_state_found": {"method": "HSE06", "higher_by_eV": {"HSE06": 0.17}, "net_spin_μB": 0, "structure": "One F lies between the sites, with 1 Y at 2.20 Å, 2 Ca at 2.30 Å and 7 F at 2.39 to 2.82 Å. One Y lies on an 8-fold site of Ca, with 7 F at 2.20 to 2.35 Å. One Y lies on an 8-fold site of Ca, with 7 F at 2.20 to 2.35 Å. One F lies between the sites, with 1 Y at 2.20 Å, 2 Ca at 2.30 Å and 7 F at 2.39 to 2.82 Å. A 4-fold site of F is empty, 3.74 Å from the F, 2.42 Å from the Y and 2.42 Å from the Y. A 4-fold site of F is empty, 1.51 Å from the F, 2.34 Å from the Y and 2.34 Å from the Y. The two empty sites are 2.72 Å apart."}}, {"method": "HSE06", "charge": -1, "stable_for_fermi_levels_eV": [8.7, 9.41], "net_spin_μB": 1, "structure": "One F lies between the sites, with 1 Y at 2.26 Å, 4 Ca at 2.41 to 2.88 Å and 7 F at 2.44 to 2.77 Å. One Y lies 0.33 Å from an 8-fold site of Ca, with 8 F at 2.26 to 2.71 Å. One Y lies on an 8-fold site of Ca, with 7 F at 2.33 to 2.61 Å. A 4-fold site of F is empty, 2.01 Å from the F, 2.03 Å from the Y and 2.14 Å from the Y. Its largest moments, in μB, are 0.37 on Y, 0.19 on Y and 0.10 on F.", "energy_eV": {"HSE06": -4054.976}, "of_which_Kumagai_Oba_correction_eV": 0.099, "nearest_atoms": ["F 1.45 0.89 -0.89", "Y -0.81 0.91 -0.91", "Y -0.95 -1.50 1.51", "Ca 1.63 -1.51 -1.04", "Ca 1.63 1.05 1.51", "F 0.30 -3.09 0.36", "F 0.30 -0.36 3.11", "F -2.55 -0.30 0.31", "F -2.40 -2.95 0.33", "F -2.39 -0.32 2.97", "F 0.24 -0.30 -2.65", "F 0.24 2.66 0.30", "F 0.28 -2.97 2.97", "F -2.39 -0.24 -2.37", "F -2.39 2.37 0.25", "F 0.25 2.47 -2.47", "F 3.18 -0.36 0.35", "F 3.10 2.50 0.32", "F 3.10 -0.32 -2.51", "F -2.43 -3.03 3.02", "F -2.43 2.44 -2.45", "F 3.06 2.47 -2.48", "Ca 1.68 3.75 -1.08", "Ca 1.67 1.08 -3.75", "Ca 4.32 1.06 -1.07"], "next_state_found": {"method": "HSE06", "higher_by_eV": {"HSE06": 0.08}, "net_spin_μB": 1, "structure": "One F lies between the sites, with 2 Y at 2.28 to 2.30 Å, 7 F at 2.41 to 2.79 Å and 3 Ca at 2.48 to 2.91 Å. One Y lies 0.32 Å from an 8-fold site of Ca, with 8 F at 2.28 to 2.69 Å. One Y lies on an 8-fold site of Ca, with 8 F at 2.30 to 2.62 Å. A 4-fold site of F is empty, 1.99 Å from the F, 2.04 Å from the Y and 2.11 Å from the Y. Its largest moments, in μB, are 0.46 on Y."}}, {"method": "HSE06", "charge": -2, "stable_for_fermi_levels_eV": [9.41, 9.45], "net_spin_μB": 2, "structure": "One F lies between the sites, with 1 Y at 2.28 Å, 4 Ca at 2.38 to 2.94 Å and 7 F at 2.42 to 2.85 Å. One F lies between the sites, with 1 Y at 2.28 Å, 4 Ca at 2.37 to 2.95 Å and 7 F at 2.42 to 2.86 Å. One Y lies on an 8-fold site of Ca, with 7 F at 2.28 to 2.60 Å. One Y lies on an 8-fold site of Ca, with 7 F at 2.28 to 2.60 Å. A 4-fold site of F is empty, 4.10 Å from the F, 1.90 Å from the F and 2.29 Å from the Y. A 4-fold site of F is empty, 1.91 Å from the F, 4.09 Å from the F and 2.11 Å from the Y. The two empty sites are 2.72 Å apart. Its largest moments, in μB, are 0.42 on Y, 0.41 on Y, 0.12 on Ca, 0.12 on Ca, 0.12 on Ca and 0.12 on Ca.", "energy_eV": {"HSE06": -4045.57}, "of_which_Kumagai_Oba_correction_eV": 0.541, "nearest_atoms": ["F 1.12 -1.12 -2.42", "F -1.12 1.12 2.41", "Y 1.22 -1.22 -0.14", "Y -1.22 1.22 0.14", "Ca -1.24 -1.32 -2.63", "Ca 1.32 1.24 -2.63", "Ca 1.23 1.33 2.64", "Ca -1.33 -1.23 2.64", "F 2.93 0.02 -1.27", "F -0.02 -2.92 -1.26", "F -2.93 -0.01 1.27", "F 0.02 2.92 1.27", "F -2.75 0.07 -1.35", "F 2.75 -0.07 1.36", "F -0.07 2.75 -1.36", "F 0.07 -2.74 1.37", "F 0.08 -0.08 4.20", "F -0.08 0.08 -4.20", "F 2.79 -2.80 -1.34", "F -2.79 2.80 1.35", "F -2.72 2.73 -1.35", "F 2.72 -2.73 1.36", "F -0.04 -2.77 -4.12", "F 0.03 2.78 4.12", "F 2.78 0.04 -4.12", "F -2.78 -0.04 4.12"], "next_state_found": {"method": "HSE06", "higher_by_eV": {"HSE06": 0.06}, "net_spin_μB": 2, "structure": "One F lies between the sites, with 1 Y at 2.28 Å, 4 Ca at 2.40 to 2.85 Å and 7 F at 2.45 to 2.77 Å. One Y lies 0.33 Å from an 8-fold site of Ca, with 8 F at 2.28 to 2.76 Å. One Y lies 0.32 Å from an 8-fold site of Ca, with 7 F at 2.36 to 2.75 Å. A 4-fold site of F is empty, 2.03 Å from the F, 2.02 Å from the Y and 2.04 Å from the Y. Its largest moments, in μB, are 0.52 on Y, 0.29 on Y, 0.15 on Ca, 0.15 on Ca, 0.11 on F and 0.11 on F."}}], "search": {"charges_tried": [-4, -3, -2, -1, 0, 1, 2], "r2SCAN_relaxations_in_the_small_cell": 292, "r2SCAN_relaxations_in_the_main_cell": 46, "HSE06_relaxations": 23}, "host_crystal": {"lattice": "relaxed in r²SCAN", "primitive_cell_Å": ["2.7193 -2.7193 0.0000", "-2.7193 0.0000 -2.7193", "2.7193 2.7193 0.0000"], "atoms_Å": ["Ca 0.0000 0.0000 0.0000", "F 1.3596 -1.3596 -1.3596", "F 1.3596 1.3596 -1.3596"], "static_permittivity_in_r2SCAN_xx_yy_zz": [7.2, 7.2, 7.2], "supercells": {"small": {"atoms": 72, "nearest_image_Å": 10.2}, "main": {"atoms": 120, "nearest_image_Å": 12.8, "matrix": [[-4, -3, -1], [-2, 2, 1], [-2, -3, -4]], "k_point": [0.23, -0.23, 0.25]}, "large": {"atoms": 240, "nearest_image_Å": 16.3}}}, "notes_on_the_results": {"notes_with_values_in_HSE06_unless_they_name_another_method": ["Y_Ca–Y_Ca(0) has more of the host's atoms off their sites than at +2, so its further carriers may be held by the rearranged host as much as by the defect.", "Y_Ca–Y_Ca(-1) has more of the host's atoms off their sites than at +2, so its further carriers may be held by the rearranged host as much as by the defect.", "Y_Ca–Y_Ca(-2) has more of the host's atoms off their sites than at +2, so its further carriers may be held by the rearranged host as much as by the defect.", "Y_Ca(-1) has more of the host's atoms off their sites than at +1, so its further carriers may be held by the rearranged host as much as by the defect.", "In HSE06 the host traps a hole by itself, 0.40 eV from the band's edge, so a further one that a defect holds no more than 0.05 eV deeper isn't counted."]}, "run_times": ["search of many r²SCAN relaxations, four at a time, in the small cell, 9 runs (72 atoms): 247 to 1,849 s each on 16 vCPUs (AMD EPYC).", "r²SCAN relaxation, in the main cell, 47 runs: 36 to 260 s each on 8 vCPUs (AMD EPYC).", "HSE06 band edges, in the primitive cell (3 atoms): 7 s on 32 vCPUs (AMD EPYC).", "r²SCAN band edges, in the primitive cell, 2 runs (3 atoms): 5 to 17 s each on 32 vCPUs (AMD EPYC).", "HSE06 relaxation, in the main cell, 24 runs: 5 to 19 s each on one H100.", "r²SCAN relaxation, in the large cell, 5 runs: 4 to 9 s each on one H100.", "PBE0 relaxation, in the main cell, 5 runs: 5 to 7 s each on one H100.", "PBE0 band edges, in the primitive cell (3 atoms): 6 s on 32 vCPUs (AMD EPYC)."]}